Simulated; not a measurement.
{"formula": "BaPdPtGa5", "space_group": "Imm2", "property": "optical response and colour of a metal", "method": {"name": "r²SCAN", "program": "dft", "known_error": "In our tests on 21 metals, its reflectance near 633 nm missed the measured one by 4 percentage points in the median, but by 19 to 28 in copper, TiN and AuAl₂, and in an earlier test by 38 in VN."}, "notes": ["The spectrum is that of independent particles, without local fields or spin–orbit coupling. The free electrons' damping isn't calculated, but taken as 0.1 eV. The transitions between bands are smeared by 0.1 eV, and their lifetimes, which would smooth peaks and dips, are left out.", "A reflectance is a flat surface's at normal incidence, and the colour is that of its mirror reflection in daylight. They and ε are means over polarisations. The film is free-standing and has that mean ε, and the sunlight is AM1.5G. The sphere is far smaller than the wavelength, and a value for a range is a mean over photon energy.", "The lowest plasmon is taken as the first energy at which ε₁ rises through zero with an ε₂ under 2, or under 5 if that zero is sharp. The strongest peak of energy loss can lie far higher. Over 8 eV ε₁ often grazes zero, so the plasmon can be many eV wide, and another zero could have counted. Its energy hasn't been tested against measurement."], "values": {"unscreened_plasma_energy_of_free_electrons_eV": 4.81, "least_unscreened_plasma_energy_over_polarisations_eV": 3.95, "polarisation_of_plasmon_and_onset": "along a", "lowest_plasmon_eV": 12.64, "interband_onset_eV": null, "reflectance_percent": {"450 nm": 57, "550 nm": 65, "633 nm": 66, "650 nm": 67}, "permittivity_at_633_nm": {"ε1": -10, "ε2": 21}, "interband_ε2": {"0.5 eV": 39, "0.75 eV": 46, "1 eV": 46, "1.25 eV": 38, "1.5 eV": 33, "2 eV": 21, "3 eV": 9.3, "5 eV": 6.9}, "plasmonic_quality_−ε1/ε2_at_633_nm": 0.49, "colour_CIELAB": {"L*": 84, "a*": 0, "b*": 7, "C*": 7}, "sunlight_absorbed_by_an_opaque_piece_percent": 35, "daylight_through_a_10_nm_film_percent": 25, "width_of_hyperbolic_range_eV": 0.0, "absorption_of_a_small_sphere_in_water_um2_per_um3": {"400 to 700 nm": 19, "700 to 1350 nm": 3.9}, "mean_interband_ε2_from_800_to_2500_nm": 41}, "structure": {"cell": {"a": 4.239, "b": 7.22, "c": 10.362}, "sites": [["Ba", "2a", 0, 0, 0], ["Pd", "2b", 0, 0.5, 0.2316], ["Pt", "2b", 0, 0.5, 0.7701], ["Ga", "2b", 0, 0.5, 0.0023], ["Ga", "4d", 0, 0.1909, 0.3441], ["Ga", "4d", 0, 0.1906, 0.6527]], "relaxed_in": "r²SCAN", "starting_structure": "a calculated one from the Open Quantum Materials Database"}, "ground_state": {"method": "r²SCAN", "program": "dft", "energy_above_hull_meV_per_atom": 26, "magnetic_order": "none"}, "notes_on_the_results": {"notes": ["The free electrons' plasma energy is 4.81 eV (5.6 along a, 4.0 along b and 4.7 along c). The plasmon is given for light polarised along a, where the crystal conducts best. With the transitions between bands, the lowest plasmon lies at 12.64 eV, where that polarisation's ε₁ rises through zero and ε₂, with the free electrons' part, is 0.72.", "Up to 8 eV, the mean ε₂ of the transitions between bands has a local peak of 49 at 0.9 eV. For light polarised along a, the ε₂ of the transitions between bands is already over 1 at 0.3 eV, the lowest energy that is looked at, so no onset is given. A clear window, in which it stays under 1 just above the plasmon, is looked for only where the plasmon lies under 5 eV.", "At 633 nm, depending on the polarisation, it reflects 71% along a, 62% along b and 66% along c, a contrast of 9 points.", "The absorption of a small sphere of it in water has no strong, clear peak between 0.5 and 5 eV, but rises to 72 μm² per μm³ by 5 eV. The sphere's plasmon needs ε₁ near −3.5 and a small ε₂.", "From 0.56 eV to 0.92 eV, ε₁ is negative for one polarisation and positive for another. But to count as hyperbolic it has to be larger in size than ε₂ in both, and no such range is 0.05 eV wide. Within that stretch it comes nearest at 0.68 eV, where ε is −34 + 45i along a, 12 + 60i along b and −7.5 + 45i along c."]}, "run_times": {"this_property": ["r²SCAN single point with independent-particle optics (8 atoms, 360 k-points, 118 bands, k·p interpolation between the k-points): 2.3 min on 4 vCPUs (AMD EPYC)."]}}